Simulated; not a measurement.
{"formula": "MgTiPtCu", "space_group": "F-43m", "property": "orbital make-up of the electronic states", "method": {"name": "r²SCAN, with Löwdin's projections of the states", "program": "our DFT code", "known_error": "In our tests on 61 crystals, our DFT code and VASP agreed within 0.05 eV on a centre and 1 point on a share nine times in ten, but another choice of orbitals often changes a share by 10 to 60% of itself, and typically moves a centre by 0.1 eV, or by 0.3 for an early metal's d and 0.7 for a metal's p."}, "notes": ["Our DFT code projects the states on free atoms' orbitals, made orthogonal by Löwdin's method, and our own script averages over energy, so counts and shares are approximate.", "A shell's centre is the mean energy of the middle 80% of its filled states, over all its element's atoms, and its marks are the means around their 10% and 90% points. Its count includes its share of the bonds, so a formally empty shell has one too.", "Energies are from the Fermi level, and states are counted down to −12 eV, or −17 for Ti 3d. A shell may have gaps between its marks, so its centre is a mean and needn't be a level. Weight in a distant band can pull a mark far out, and the centre too.", "Densities of states are of both spins, and are converged to about 5%, except beside narrow peaks and in dips. Those at the Fermi level are averaged over about 0.1 eV, so beside a steep edge they take in its tail.", "The rest of the states lies in shells that aren't named, such as most elements' outer s, or in no orbital, as between the atoms. Most metals' empty p shells aren't projected on, so their neighbours' counts and shares take in part of that weight.", "These states are calculated without spin–orbit coupling, which would split Pt 5d."], "values": {"filled_shells": {"Ti 3d": {"electrons_per_atom": 3.0, "centre_eV": -2.16, "lower_mark_eV": -4.9, "upper_mark_eV": -0.2}, "Pt 5d": {"electrons_per_atom": 9.1, "centre_eV": -4.01, "lower_mark_eV": -5.0, "upper_mark_eV": -2.5}, "Cu 3d": {"electrons_per_atom": 9.7, "centre_eV": -3.2, "lower_mark_eV": -4.3, "upper_mark_eV": -2.4}}, "states_at_the_fermi_level_per_eV_per_atom": 0.73, "mean_states_per_eV_per_atom_in_ranges_from_the_fermi_level": {"−1.5 to 0 eV": 0.53, "−0.3 to 0 eV": 0.67, "0 to 0.3 eV": 0.82, "0 to 1.5 eV": 0.93}, "shares_at_the_fermi_level_percent": {"Ti 3d": 63, "Pt 5d": 8, "Cu 3d": 8, "the rest": 21}, "states_at_the_fermi_level_per_eV_per_atom_of_its_element": {"Ti 3d": 1.84, "Pt 5d": 0.23, "Cu 3d": 0.23}}, "structure": {"cell": {"a": 6.215}, "sites": [["Mg", "4a", 0, 0, 0], ["Ti", "4b", 0.5, 0.5, 0.5], ["Pt", "4c", 0.25, 0.25, 0.25], ["Cu", "4d", 0.75, 0.75, 0.75]], "relaxed_in": "r²SCAN", "starting_structure": "a calculated one from the Alexandria database"}, "ground_state": {"method": "r²SCAN", "program": "our DFT code", "energy_above_hull_meV_per_atom": 32, "magnetic_order": "none"}, "notes_on_the_results": {"notes": ["Within 1.5 eV of the Fermi level the density of states, per eV and atom and averaged over about 0.1 eV, is highest (2.41) at +1.30 eV. Within 1.5 eV of the Fermi level it is lowest (0.15) at +0.45 eV."]}, "run_times": {"this_property": ["Our DFT code, r²SCAN single point with density of states (4 atoms, 10×10×10 k-mesh, 18×18×18 k-mesh for the density of states): 18 s on 4 vCPUs (AMD EPYC)."]}}